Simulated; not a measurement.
{"formula": "V8N", "space_group": "P4_2/mnm", "property": "dilute substitutional solute", "of": {"solute": "Ge"}, "method": {"name": "r²SCAN supercell, relaxed in a fixed cell and corrected for its strain", "program": "dft", "known_error": "In pure non-magnetic metals, plain r²SCAN missed 22 measured heats of solution by 0.13 eV on average and up to 0.5, 32 changes of volume by 0.6 Å³ and up to 3.8, with transition metals' the worst, and 18 bindings with a vacancy by 0.07 eV and up to 0.2, and all three heats at saturation were 0.3 to 0.7 eV too high; no compound was checked."}, "notes": ["One atom of Ge took the place of one of V or N in a supercell of 72 atoms that repeats every 10.5 Å, and the atoms were relaxed in the fixed cell. Each of four unlike sites was calculated.", "An element's sites are numbered in the order in which the structure lists them."], "caution": "Some of these results are doubtful; see the notes after them.", "structure": {"cell": {"a": 8.678, "c": 2.959}, "sites": [["V", "4f", 0.1569, 0.1569, 0], ["V", "4f", 0.3877, 0.3877, 0], ["V", "8i", 0.1149, 0.6268, 0], ["N", "2a", 0, 0, 0]], "relaxed_in": "r²SCAN", "starting_structure": "a calculated one from the Materials Project"}, "values": {"replaces": "V", "site": ["V", "8i", 0.1149, 0.6268, 0], "heat_of_solution_from_its_element_eV": -0.99, "chemical_potential_of_the_replaced_atom_for_that_heat_from_its_element_eV": -0.03, "heat_of_solution_at_saturation_eV": 0.45, "change_of_volume_Å3_per_solute_atom": 0.3}, "ground_state": {"method": "r²SCAN", "program": "dft", "energy_above_hull_meV_per_atom": 0, "magnetic_order": "none"}, "notes_on_the_results": {"notes": ["Its heat of solution on V3 is −0.99 eV, counted from Ge (space group Fd-3m), so dissolving it gives off heat. That is for the growth of the host that favours the solute most, with a chemical potential, counted from the element at 0 K, of −0.03 eV for V, in equilibrium with solid V₂N from the Materials Project. The heat would be 0.56 eV on V1, 1.82 eV on V2 and 2.39 eV on N, in the growth that favours each. So those differences needn't be site preferences. The Ge prefers the site of V3 to that of N by 3.64 eV where the host is grown poorest in V, and the site of V3 to that of N by 3.34 eV where it is poorest in N. At saturation the heat on V3 is 0.45 eV, with chemical potentials, counted from the elements at 0 K, of −1.44 eV for Ge and −0.03 eV for V, in equilibrium with solid V₂N from the Materials Project and solid V₃Ge from the Materials Project. The higher the heat at saturation, the less dissolves.", "With the Ge on V3, relaxing moves the nearest atoms: 11 V by between 0.05 Å inwards and 0.09 Å outwards. The Ge ends 0.16 Å off the site, and as nearest neighbours has 12 V at 2.55 to 2.91 Å. By the cell's stress and the host's bulk modulus, each atom of Ge would swell the crystal by 0.3 Å³, or 3% of a mean atom's volume. This state has no moments, and no run started with one on the solute.", "On V1 the Ge would change the volume by +1.3 Å³, and has 1 N at 2.14 Å and 4 V at 2.50 Å. On V2 it would change the volume by +4.1 Å³, and has 2 N at 2.49 Å and 11 V at 2.54 to 2.97 Å. On N it would change the volume by +16.3 Å³, and has 6 V at 2.24 to 2.40 Å.", "No site between the atoms was calculated. Each cell was relaxed again after the Ge had been pushed 0.3 Å off its place, so that no symmetry could hold it. That lowered the cell's energy by 0.07 eV for the lone Ge on N, and the results above are for that form. A lower form may still have been missed. Zero-point motion and the entropy of vibrations are left out."]}, "run_times": {"this_property": ["Choice of a supercell: 2 s on 16 vCPUs (Intel Xeon).", "r²SCAN single point, 13 runs: from 13 s (18 atoms, 768 k-points) to 6.6 min (72 atoms, 192 k-points) on 16 vCPUs (AMD EPYC), summing to 33 min.", "r²SCAN relaxation in a fixed cell, 13 runs (72 atoms, 3×3×3 k-mesh): from 41 s (5 steps) to 3.0 min (7 steps) on 16 vCPUs (AMD EPYC), summing to 21 min.", "Together these used 14 vCPU-hours.", "Its runs, timed or not, include those on the perfect crystal, but not any shared ones behind its elements' energies and its competing phases."]}}